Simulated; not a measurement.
{"formula": "ScTi5Zn6", "space_group": "C2/m", "property": "plasma frequency and Fermi velocity", "method": {"name": "r²SCAN", "program": "The DFT code and BoltzTraP2 26.3.1", "known_error": "In our tests on 28 metals, its plasma frequencies missed the measured ones by 13% in the median and were mostly too high, most of all in the magnets Fe and FeSn, at 1.7 and 2.6 times the measured."}, "notes": ["BoltzTraP2 interpolated the bands from 1102 irreducible k-points. The sums over the Fermi surface are at 300 K, without spin–orbit coupling. The plasma frequency is Drude's, unscreened. All electrons are taken to have one mean free path λ, which isn't calculated. Correlations that make electrons heavier are left out.", "These are the figures of the magnetic order that is given, and can change much with that order.", "The remaining notes are on the crystal's structure and ground state.", "r²SCAN can give a metal moments that are too large, or that the real one lacks, and can choose the wrong order."], "values": {"plasma_frequency_eV": 2.22, "rms_fermi_velocity_1e5_m_per_s": 3.17, "resistivity_times_mean_free_path_1e-16_ohm_m2": 33.2, "lowest_plasma_frequency_eV": 1.81, "highest_plasma_frequency_eV": 2.73, "resistivity_times_mean_free_path_along_best_axis_1e-16_ohm_m2": 24.3, "resistivity_times_mean_free_path_along_worst_axis_1e-16_ohm_m2": 42.5}, "structure": {"cell": {"a": 14.316, "b": 6.024, "c": 4.633, "beta": 107.27}, "sites": [["Sc", "2a", 0, 0, 0], ["Ti", "2b", 0, 0.5, 0], ["Ti", "4i", 0.1675, 0, 0.6202], ["Ti", "4i", 0.331, 0, 0.3816], ["Zn", "4h", 0, 0.2599, 0.5], ["Zn", "8j", 0.1704, 0.2551, 0.1137]], "relaxed_in": "r²SCAN", "starting_structure": "a calculated one from the Alexandria database"}, "ground_state": {"method": "r²SCAN", "program": "dft", "energy_above_hull_meV_per_atom": 34, "magnetic_order": "antiferromagnetic"}, "notes_on_the_results": {"notes": ["The plasma frequency is 2.73 eV along b, 2.02 along c and 1.81 normal to the bc plane, with a root mean square of 2.22. On their own k-mesh, these sums have 0.30 states per eV and atom at the Fermi level.", "The resistivity times λ is 24.3 × 10⁻¹⁶ Ω m² along b, 38.9 at 18° from c and 42.5 at 18° from the normal to the bc plane, with a harmonic mean of 33.2.", "The remaining notes are on the crystal's structure and ground state.", "The crystal's relaxation began in space group Immm with 12 atoms in the primitive cell, and didn't keep that symmetry."]}, "run_times": {"this_property": ["r²SCAN single point with band energies, 8 runs (24 atoms, 240 k-points, spin-polarised): from 61 s (bands at 58 k-points) to 3.3 min (bands at 320 k-points) on 16 vCPUs (AMD EPYC), summing to 19 min.", "BoltzTraP2, band interpolation and Boltzmann transport, 4 runs (24 atoms, 22 bands): from 3 s (58 irreducible k-points) to 10 s (1,102 irreducible k-points) on 4 vCPUs (AMD EPYC), summing to 24 s.", "Together these used 5.1 vCPU-hours."]}}